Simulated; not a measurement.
{"material": "amorphous Hf₅₃La₃₈Zr₉ oxide", "nominal_atomic_percent": {"Hf": 18.86, "La": 13.52, "O": 64.41, "Zr": 3.2}, "how_its_cells_were_made": "The learned potential PET-MAD-S 1.6 cooled 6 melts of about 101 atoms (starting temperature 4400 to 4500 K) at 97 to 99 K/ps, with its pressure corrected to DFT's, to 45% of their starting temperature, and then to 300 K in a few ps. VASP, in r²SCAN+rVV10 without spin, then relaxed each glass's atoms and volume at 0 K. Springs kept the hot anions from pairing. So fast a quench leaves more disorder than a real glass has, and the composition may really crystallise or unmix.", "cell": "Number 5 of 6. One cell's values scatter about the glass's.", "atoms_in_the_cell": {"Hf": 19, "La": 14, "O": 65, "Zr": 3}, "structure": {"method": "A learned potential's quench, last relaxed in r²SCAN+rVV10 by our DFT code.", "cubic_cell_side_angstrom": 11.083, "positions_angstrom": {"Hf": [[8.62, 4.02, 2.88], [3.14, 8.77, 3.5], [2.22, 9.63, 9.83], [2.33, 0.91, 4.21], [10.37, 10.25, 4.82], [2.82, 4.19, 6.08], [2.86, 4.21, 10.02], [3.28, 1.24, 8.31], [5.7, 3.63, 7.94], [8.73, 7.46, 2.97], [5.54, 2.78, 4.29], [0.14, 3.13, 8.6], [6.02, 8.2, 1.96], [1.85, 9.95, 6.72], [5.73, 3.22, 1.01], [10.08, 11.06, 8.77], [0.44, 9.22, 2.06], [10.74, 2.3, 5.36], [7.94, 0.95, 6.62]], "La": [[4.03, 7.42, 7.79], [7.85, 0.22, 2.16], [0.14, 5.83, 0.73], [6.97, 6.05, 10.3], [8.19, 8.34, 7.1], [6.02, 6.21, 4.89], [6.07, 10.59, 9.48], [0.65, 6.79, 5.1], [4.2, 0.26, 1.25], [5.13, 10.18, 5.72], [8.31, 2.54, 10.23], [2.57, 3.81, 2.5], [8.71, 4.78, 6.69], [0.23, 1.44, 1.19]], "O": [[5.23, 1.52, 8.27], [9.75, 5.66, 2.62], [5.87, 1.72, 2.54], [7.79, 7.66, 0.92], [7.4, 2.84, 7.25], [3.94, 10.71, 3.65], [7.59, 9.18, 3.21], [0.83, 2.25, 3.77], [5.0, 8.06, 3.79], [6.36, 1.16, 5.25], [10.33, 8.41, 3.85], [10.07, 1.85, 7.31], [9.5, 4.1, 8.93], [3.53, 0.2, 10.07], [2.46, 5.96, 6.85], [3.47, 2.61, 4.56], [1.2, 10.96, 8.47], [6.23, 9.96, 0.93], [1.01, 5.03, 9.36], [9.79, 3.91, 4.73], [1.48, 7.73, 10.64], [6.13, 3.84, 9.93], [3.87, 3.09, 0.3], [3.03, 0.66, 6.25], [2.1, 5.06, 4.42], [10.54, 1.68, 9.9], [5.89, 7.98, 6.49], [6.87, 10.38, 7.14], [4.96, 4.19, 5.94], [0.62, 3.63, 1.01], [4.96, 4.08, 2.72], [3.89, 8.77, 1.56], [3.73, 10.05, 7.84], [2.97, 8.63, 5.55], [7.51, 4.26, 1.07], [8.17, 0.67, 8.76], [10.25, 8.99, 8.93], [1.32, 10.25, 0.53], [0.28, 8.94, 6.05], [6.45, 1.44, 0.11], [3.98, 8.58, 9.94], [1.76, 8.38, 8.18], [4.0, 5.86, 9.61], [10.44, 6.44, 7.14], [6.69, 5.48, 7.79], [9.39, 10.41, 6.74], [9.8, 6.71, 10.06], [7.41, 8.41, 9.38], [1.02, 3.32, 6.67], [6.97, 6.49, 2.92], [2.52, 5.42, 0.66], [1.48, 10.09, 3.65], [9.1, 2.32, 1.94], [9.29, 10.61, 10.86], [1.91, 2.44, 9.4], [1.65, 7.62, 2.7], [5.35, 6.68, 0.75], [7.21, 3.93, 4.3], [3.61, 3.51, 8.05], [8.36, 6.81, 5.18], [2.49, 1.39, 2.18], [0.71, 0.4, 5.57], [9.18, 0.99, 4.86], [10.26, 10.73, 2.67], [10.14, 8.05, 1.3]], "Zr": [[9.06, 8.62, 10.67], [3.47, 7.14, 0.22], [0.29, 7.01, 8.76]]}}, "density": {"method": "The volume that VASP's r²SCAN+rVV10 gave after the learned potential's quench.", "known_error": "It was 4% from the measured density (root mean square) in 45 oxide glasses and dense films.", "g_per_cm3": 8.11}, "thermal_conductivity": {"method": "Calculated by the harmonic theory of Allen and Feldman, in r²SCAN+rVV10 without spin, by our plane-wave PAW DFT code. That relaxed the cell's atoms again at its volume, to 0.003 eV/Å, and found its force constants by perturbation theory, at 500 eV and Γ. They were interpolated to 4×4×4 wavevectors, with the long-ranged forces of the Born charges. A mode's diffusivity sums its couplings to the others by the heat flux, and we gave that sum's delta function a Gaussian's standard deviation of 1 meV, which is four spacings of the lower half of the modes. The modes have Bose–Einstein statistics, and the structure is frozen at every temperature. Anharmonicity, the long free paths of sound waves, any electrons' heat and a film's interfaces are left out.", "known_error": "It usually reads low, and it failed its check on films. For about 55 bulk oxide glasses at room temperature, it gave a median 0.8 of the measured value, and 0.65 to 1.1 for eight in ten. About a quarter of those were measured as diffusivities, which we multiplied by our own heat capacities. For 19 oxide and nitride films the median was 0.8 too, but that range was 0.5 to 1.6, and it predicted the changes between one laboratory's films no better than assuming none. In–Zn and In–Ga–Zn oxides read 0.45 to 0.75, and no oxide of Hf or Zr could be checked. Other temperatures are nearly unchecked, and the cold values can be much lower still, as Si₃N₄'s was at 100 K.", "at_300_k_w_per_m_k": 0.813, "along_x_y_and_z_at_300_k_w_per_m_k": [0.856, 0.789, 0.794], "by_temperature_w_per_m_k": {"100 K": 0.417, "150 K": 0.57, "200 K": 0.681, "250 K": 0.759, "300 K": 0.813, "400 K": 0.878, "500 K": 0.913, "600 K": 0.933}}, "dielectric_response": {"method": "Perturbation theory in r²SCAN+rVV10 by our DFT code, on a shifted 2×2×2 mesh, with the ions' part from the harmonic modes at Γ. One soft mode can dominate that part in a cell.", "known_error": "These weren't themselves checked against measurements. In 356 oxide cells both constants were a median 2% above those of a method in VASP, whose static constant erred by about 25% against measured oxides. That one was 1.6 to 1.8 times too high for five of nine films with much La or Zr, and only 0.4 to 0.6 of the four highest measured constants, those of Nb₂O₅, SrTa₂O₆, LaLuO₃ and a bismuth borate.", "electronic_dielectric_constant": 4.47, "static_dielectric_constant": 27.4, "mean_born_charges_e": {"Hf": 4.87, "La": 4.24, "O": -2.57, "Zr": 5.04}}, "run_times": ["r²SCAN+rVV10 relaxation, perturbation theory with a field and Allen–Feldman sums in our DFT code (101 atoms): 817 s on 16 vCPUs (AMD EPYC)."]}